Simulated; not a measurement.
{"material": "amorphous SiO₂/largely crystalline HfO₂ with an oxide layer of 75% Ho and 25% Gd", "family": "dipole layers between amorphous silica and largely crystalline hafnia", "design": {"dopant": "Ho", "codopant": "Gd", "share": 25}, "added_cations_1e14_per_cm2": {"Gd": 1.81, "Ho": 5.44}, "method": "Learned potentials made this structure. NEP89 quenched the two films, and PET-MAD relaxed them, and then, with every mass set to 25 u, melted the middle of the stack at 5000 K, held it at 3200 K for 4.5 ps, cooled it to 1400 K in 9 ps and then to 100 K, and relaxed it. r²SCAN in VASP at 420 eV (PAW, Γ point, dipole correction) then relaxed it for up to 12 steps, towards 0.12 eV/Å. Atoms tagged 0 stayed where the potentials put them, and those tagged 2 moved as one body. A threshold shift is the vacuum step of a blank, which is the same stack with a layer of HfO₂, less this stack's. The learned potential is poor for open 4f shells, so it melted Y in place of Gd, and only the DFT relaxation tells the two apart. There Gd is trivalent, with its 4f electrons held in the core, so their levels are left out of the gap. The learned potential is poor for open 4f shells, so it melted Y in place of Ho, and only the DFT relaxation tells the two apart. There Ho is trivalent, with its 4f electrons held in the core, so their levels are left out of the gap. Our DFT code has no PAW file of Eu, Gd or Yb with 4f in the core, so VASP calculated these cells. The undoped ones are our DFT code's.", "check_against_measurements": "This method missed its check: for six elements, differences between mean shifts were 0.32 V off, where 0.25 was allowed and predicting no change gives 0.44. That supports a large change's direction, and not its size. The other quantities are unchecked. Measured with Gd alone, in other stacks: about −0.35 V from a cap of unknown dose, though +0.11 V without the gate's silicon overlayer (Caraveo-Frescas et al., Applied Physics Letters, 2012). No measured shift was compared for Ho.", "limits": "There is no silicon channel, gate metal or fixed charge, and the layer was put at the interface by hand. The potentials have no explicit long-range electrostatics. PET-MAD's energies favour large dipoles more than r²SCAN's do, so it probably exaggerates differences between layers. The slab's free faces can set its gap. The melt's height is fixed by an assumed volume for each oxide, which the added thickness mostly repeats.", "note": "This is one small glass. Its step scatters from glass to glass by 0.6 to 1.2 V, depending on the layer, so only the mean of many is a prediction. A state's shares are of its weight inside VASP's PAW spheres, and another division would give other shares.", "caution": "Some of these results are doubtful; see the notes after them.", "zero_of_the_shifts": "The blank only adds HfO₂ to HfO₂, which should shift nothing, yet its vacuum step lies 0.26 ± 0.05 V from that of the stack with no layer, for an unknown cause. So the zero of these shifts is unsure by about that much, and those from the blank were mostly more negative than the measured ones. This layer's mean shift is negative from the blank and positive from the stack with no layer, so the calculation doesn't show which way it moves a threshold.", "threshold_shift_of_all_cells_V": {"mean": -0.245, "standard_error": 0.076, "cells": 127, "mean_from_the_stack_with_no_layer": 0.015}, "r2SCAN": {"vacuum_step_hafnia_less_silica_eV": -2.175, "slab_gap_eV": 3.875, "highest_filled_state_shares": {"O": 0.89, "Si": 0.0, "Hf": 0.01, "Ho": 0.08, "Gd": 0.02}, "lowest_empty_state_shares": {"O": 0.14, "Si": 0.0, "Hf": 0.85, "Ho": 0.01, "Gd": 0.0}, "threshold_shift_V": 1.005, "largest_force_left_eV_per_angstrom": 0.201, "dopants": {"Gd": {"effective_coordination_number": 4.25, "oxygen_bond_angstrom": 2.211, "share_of_its_oxygens_on_Si": 0.22, "share_of_its_oxygens_on_Hf": 0.56}, "Ho": {"effective_coordination_number": 5.53, "oxygen_bond_angstrom": 2.27, "share_of_its_oxygens_on_Si": 0.28, "share_of_its_oxygens_on_Hf": 0.6}}, "Si_O_Si_bridges": 46, "oxygens_on_one_Si": 5, "O_O_bonds": 0}, "structure_from_the_learned_potentials": {"cell_angstrom": [10.5, 10.5, 29.0], "elements": "O O O O O Si Si O O O O O O O Si O O Si O O O Si Si Si Si O O Si O O O Si O Si O O O O O O O Si O O O Si O Si O O Si Si O O Si O Si O O Si Si O O O Si O Si O O Si O Si Hf Hf Hf Hf Hf O O O O Hf O O Hf O Hf Hf Hf O O O O Hf O Hf O O O O O O O O O O O O O O O Hf Hf O Hf O Hf O O O Hf O Hf O O O O Hf O Hf O Hf Hf Hf O O O O O O O O O Hf O O Ho Gd Ho Ho O O O O O Ho O O Ho Gd O O O Ho", "tags": "11101111001111100001111010001011000001101101100001000001001011000110000121212121212221212211122211122221221121121221221211112211111121221221221111111111111111111111", "positions_angstrom": [[0.268, 10.108, 12.259], [2.648, 7.942, 10.504], [2.173, 4.599, 9.977], [6.349, 4.383, 5.703], [7.007, 8.879, 9.351], [3.521, 7.482, 11.793], [3.276, 4.772, 11.146], [3.282, 8.392, 13.072], [3.03, 7.819, 6.055], [0.044, 4.913, 8.433], [10.267, 0.388, 9.757], [8.289, 2.68, 11.999], [9.229, 8.51, 13.75], [7.609, 7.198, 11.347], [0.764, 0.536, 11.016], [4.617, 9.996, 6.223], [5.6, 1.878, 5.709], [1.66, 4.864, 8.49], [2.139, 3.711, 7.457], [2.92, 5.991, 12.159], [0.632, 3.067, 15.597], [6.962, 3.305, 11.246], [2.474, 9.099, 9.402], [7.954, 4.515, 5.967], [6.046, 6.136, 10.719], [3.749, 8.804, 8.404], [10.024, 2.492, 7.389], [2.183, 3.877, 5.836], [7.032, 4.92, 11.411], [4.959, 3.397, 7.782], [0.527, 2.088, 11.516], [9.809, 3.186, 11.407], [3.728, 3.622, 5.406], [8.817, 10.15, 6.103], [9.662, 0.844, 5.371], [1.021, 2.878, 5.241], [1.15, 9.013, 8.402], [6.69, 2.859, 9.734], [6.379, 6.393, 9.15], [2.187, 6.271, 7.894], [10.028, 4.57, 12.153], [4.261, 2.193, 11.825], [5.723, 0.973, 8.182], [9.496, 8.428, 9.856], [2.187, 10.464, 10.355], [6.803, 7.678, 8.254], [1.872, 5.429, 5.428], [10.202, 9.527, 8.886], [5.679, 7.827, 7.085], [8.245, 9.865, 16.386], [5.149, 3.364, 6.155], [10.038, 2.383, 5.761], [9.385, 9.998, 7.604], [8.171, 4.303, 7.582], [5.798, 0.552, 6.6], [4.326, 1.942, 10.194], [9.48, 3.697, 8.331], [8.848, 3.365, 5.221], [8.974, 0.706, 13.882], [4.233, 8.568, 6.89], [8.035, 8.582, 10.605], [9.325, 3.241, 9.851], [7.244, 10.468, 6.22], [8.555, 5.945, 5.45], [9.135, 7.288, 6.17], [4.747, 5.007, 10.516], [5.36, 2.331, 8.97], [8.223, 7.359, 7.529], [0.26, 7.228, 6.347], [1.817, 6.752, 6.383], [8.934, 8.699, 5.368], [9.258, 9.918, 12.924], [1.057, 1.307, 23.343], [5.21, 4.742, 19.575], [3.652, 3.057, 22.258], [2.747, 6.512, 18.259], [8.9, 6.557, 22.235], [3.819, 3.128, 20.159], [2.536, 4.806, 21.962], [6.865, 4.89, 17.869], [7.78, 4.808, 21.95], [4.303, 1.055, 14.924], [5.023, 3.061, 23.731], [7.465, 10.052, 23.768], [6.317, 1.306, 23.354], [9.227, 9.99, 20.119], [3.653, 6.559, 22.255], [7.821, 6.63, 18.39], [8.898, 10.057, 22.234], [2.209, 3.055, 23.779], [9.291, 8.215, 18.168], [1.224, 6.301, 19.614], [9.497, 1.212, 18.098], [6.317, 4.807, 23.351], [10.267, 3.057, 23.71], [1.062, 4.805, 23.345], [1.247, 10.208, 19.342], [6.616, 0.829, 18.545], [9.649, 4.978, 17.844], [5.062, 1.313, 21.773], [5.062, 8.307, 21.771], [7.466, 6.557, 23.766], [2.208, 6.558, 23.772], [4.238, 10.031, 20.131], [7.782, 8.306, 21.947], [10.309, 1.31, 21.753], [5.148, 2.823, 15.27], [9.136, 3.074, 20.101], [10.31, 8.311, 21.755], [6.19, 3.034, 19.562], [3.62, 1.025, 17.901], [6.319, 8.305, 23.35], [8.134, 10.09, 18.365], [7.465, 3.058, 23.768], [1.061, 8.308, 23.342], [3.825, 6.599, 20.107], [3.65, 10.06, 22.254], [5.021, 10.06, 23.726], [7.586, 7.109, 16.382], [2.207, 10.058, 23.775], [2.433, 9.911, 17.568], [9.166, 6.52, 20.067], [4.806, 1.458, 19.495], [6.347, 6.511, 19.794], [10.268, 6.558, 23.709], [5.021, 6.559, 23.731], [1.094, 3.091, 19.279], [5.086, 8.209, 19.678], [3.907, 8.22, 17.983], [0.312, 4.864, 16.14], [4.191, 5.137, 17.891], [10.488, 4.686, 19.698], [8.898, 3.058, 22.235], [0.175, 1.398, 19.706], [2.534, 1.31, 21.96], [10.31, 4.806, 21.757], [6.662, 8.589, 18.406], [2.536, 8.311, 21.962], [5.06, 4.812, 21.772], [1.408, 8.1, 17.928], [10.265, 10.063, 23.708], [7.781, 1.307, 21.957], [7.256, 4.655, 14.257], [0.174, 8.242, 19.589], [3.891, 1.114, 12.964], [8.163, 9.793, 11.692], [6.093, 8.826, 16.087], [3.016, 7.719, 14.992], [5.868, 5.077, 15.853], [7.854, 2.892, 18.192], [4.952, 7.05, 15.365], [3.252, 3.428, 12.042], [0.913, 10.062, 16.236], [3.654, 9.718, 15.793], [8.208, 2.545, 16.082], [8.604, 5.915, 13.083], [6.014, 0.249, 14.817], [5.819, 2.635, 12.218], [7.2, 2.306, 14.241], [9.985, 1.262, 15.799], [9.971, 6.132, 14.935], [5.109, 7.294, 11.45], [1.985, 5.964, 16.388], [9.62, 8.208, 15.887]]}, "structure_after_r2SCAN": {"cell_angstrom": [10.5, 10.5, 29.0], "elements": "O O O O O Si Si O O O O O O O Si O O Si O O O Si Si Si Si O O Si O O O Si O Si O O O O O O O Si O O O Si O Si O O Si Si O O Si O Si O O Si Si O O O Si O Si O O Si O Si Hf Hf Hf Hf Hf O O O O Hf O O Hf O Hf Hf Hf O O O O Hf O Hf O O O O O O O O O O O O O O O Hf Hf O Hf O Hf O O O Hf O Hf O O O O Hf O Hf O Hf Hf Hf O O O O O O O O O Hf O O Ho Gd Ho Ho O O O O O Ho O O Ho Gd O O O Ho", "tags": "11101111001111100001111010001011000001101101100001000001001011000110000121212121212221212211122211122221221121121221221211112211111121221221221111111111111111111111", "positions_angstrom": [[0.4, 9.91, 12.104], [2.59, 7.866, 10.426], [2.251, 4.615, 9.974], [6.349, 4.383, 5.703], [6.986, 8.89, 9.333], [3.574, 7.508, 11.65], [3.353, 4.76, 11.162], [3.402, 8.497, 12.878], [3.03, 7.819, 6.055], [0.044, 4.913, 8.433], [10.318, 0.384, 9.746], [8.408, 2.604, 11.913], [9.317, 8.32, 13.506], [7.613, 7.182, 11.305], [0.872, 0.473, 10.96], [4.617, 9.996, 6.223], [5.6, 1.878, 5.709], [1.66, 4.864, 8.49], [2.139, 3.711, 7.457], [3.04, 6.02, 12.176], [1.285, 2.85, 15.159], [7.071, 3.294, 11.204], [2.476, 9.072, 9.366], [7.954, 4.515, 5.967], [6.138, 6.12, 10.692], [3.749, 8.804, 8.404], [10.024, 2.492, 7.389], [2.183, 3.877, 5.836], [7.186, 4.908, 11.33], [4.959, 3.397, 7.782], [0.635, 1.992, 11.526], [9.931, 3.093, 11.347], [3.728, 3.622, 5.406], [8.817, 10.15, 6.103], [9.662, 0.844, 5.371], [1.021, 2.878, 5.241], [1.15, 9.013, 8.402], [6.756, 2.837, 9.702], [6.424, 6.364, 9.115], [2.187, 6.271, 7.894], [10.205, 4.484, 12.046], [4.393, 2.218, 11.926], [5.723, 0.973, 8.182], [9.493, 8.404, 9.825], [2.29, 10.45, 10.296], [6.803, 7.678, 8.254], [1.872, 5.429, 5.428], [10.202, 9.527, 8.886], [5.679, 7.827, 7.085], [8.813, 9.614, 15.986], [5.149, 3.364, 6.155], [10.038, 2.383, 5.761], [9.385, 9.998, 7.604], [8.171, 4.303, 7.582], [5.798, 0.552, 6.6], [4.409, 1.968, 10.274], [9.48, 3.697, 8.331], [8.848, 3.365, 5.221], [9.244, 0.574, 13.672], [4.233, 8.568, 6.89], [8.029, 8.559, 10.55], [9.416, 3.153, 9.817], [7.244, 10.468, 6.22], [8.555, 5.945, 5.45], [9.135, 7.288, 6.17], [4.848, 4.97, 10.577], [5.384, 2.336, 8.986], [8.223, 7.359, 7.529], [0.26, 7.228, 6.347], [1.817, 6.752, 6.383], [8.934, 8.699, 5.368], [9.382, 9.763, 12.744], [1.751, 1.024, 22.859], [5.89, 4.487, 19.125], [4.346, 2.775, 21.774], [3.36, 6.204, 17.866], [9.594, 6.274, 21.75], [4.471, 2.84, 19.674], [3.229, 4.523, 21.478], [7.478, 4.632, 17.534], [8.474, 4.525, 21.466], [4.796, 0.972, 15.052], [5.716, 2.779, 23.247], [8.158, 9.769, 23.284], [7.01, 1.023, 22.87], [9.887, 9.71, 19.654], [4.346, 6.276, 21.771], [8.446, 6.382, 17.957], [9.592, 9.774, 21.75], [2.903, 2.772, 23.295], [9.918, 7.957, 17.72], [1.857, 6.015, 19.211], [10.11, 0.947, 17.657], [7.011, 4.524, 22.867], [10.961, 2.774, 23.226], [1.755, 4.522, 22.861], [1.905, 9.985, 18.912], [7.251, 0.599, 18.096], [10.241, 4.737, 17.412], [5.756, 1.031, 21.288], [5.756, 8.025, 21.287], [8.16, 6.275, 23.282], [2.901, 6.275, 23.287], [4.855, 9.778, 19.61], [8.475, 8.024, 21.463], [11.003, 1.028, 21.269], [5.729, 2.721, 15.254], [9.802, 2.804, 19.645], [11.004, 8.028, 21.271], [6.836, 2.76, 19.162], [4.304, 0.826, 17.28], [7.012, 8.022, 22.866], [8.746, 9.841, 17.918], [8.159, 2.776, 23.284], [1.755, 8.025, 22.858], [4.483, 6.303, 19.663], [4.344, 9.778, 21.77], [5.715, 9.778, 23.242], [8.155, 6.858, 16.002], [2.9, 9.775, 23.291], [3.064, 9.599, 17.177], [9.821, 6.267, 19.611], [5.47, 1.205, 19.008], [6.985, 6.278, 19.357], [10.962, 6.276, 23.225], [5.715, 6.276, 23.247], [1.724, 2.823, 18.788], [5.721, 7.935, 19.21], [4.532, 7.886, 17.562], [0.839, 4.623, 15.679], [4.822, 4.882, 17.47], [11.131, 4.408, 19.222], [9.592, 2.775, 21.751], [0.805, 1.14, 19.234], [3.228, 1.027, 21.476], [11.003, 4.523, 21.273], [7.279, 8.362, 17.986], [3.23, 8.028, 21.477], [5.754, 4.529, 21.288], [2.068, 7.828, 17.566], [10.959, 9.78, 23.224], [8.474, 1.024, 21.472], [7.727, 4.47, 14.044], [0.788, 7.969, 19.145], [4.122, 1.182, 13.136], [8.188, 9.771, 11.621], [6.657, 8.61, 15.632], [3.514, 7.454, 14.67], [6.363, 4.907, 15.586], [8.489, 2.646, 17.788], [5.529, 6.845, 14.902], [3.345, 3.443, 12.105], [1.532, 9.749, 15.882], [4.276, 9.406, 15.502], [8.901, 2.425, 15.72], [8.858, 5.875, 12.921], [6.49, 0.17, 14.716], [5.962, 2.679, 12.236], [7.611, 2.145, 14.076], [10.61, 1.054, 15.368], [10.51, 5.989, 14.563], [5.15, 7.324, 11.295], [2.494, 5.647, 16.064], [10.181, 7.984, 15.486]]}, "notes_on_the_results": {"known_limit": "Where our DFT code holds a lanthanide's 4f shell in the core, it uses pslibrary's PAW files with an added f projector. That projector was set by agreement with VASP, so a repeat in VASP isn't wholly independent. "}, "run_times": ["melt and quench of 2 cells with the learned potential PET-MAD, 64 runs (164 atoms): 2,476 to 5,236 s each on 4 vCPUs (AMD EPYC, Intel Xeon).", "r²SCAN relaxation in VASP, 128 runs (164 atoms): 1,748 to 6,874 s each on 16 vCPUs (AMD EPYC, Intel Xeon).", "HSE06 single point in VASP, 4 runs (164 atoms): 1,313 to 2,103 s each on 16 vCPUs (AMD EPYC, Intel Xeon)."]}